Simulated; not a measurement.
{"series": "HCl splitting across the bonds of porous organosilicate glass (SiCOH) with two methyl groups to three Si", "what_changes": "the bond", "about": "These values are gathered from the members' own records, and the series may have further members that aren't given here. A pair of members is compared in the methods that have both. The methods disagree on it if two put it in opposite orders, each by more than any stated margin, and it's otherwise too close to tell if one is within that margin. Signs are counted likewise. A percentage is null where the mean size is within the margin. Agreement between methods doesn't show that they're right.", "quantities": [{"quantity": "the lowest top over the free gas, in eV", "methods_and_checks": ["Plane-wave PAW DFT in VASP 6.6.1, at Γ, in periodic amorphous cells with no surface, which a learned potential quenched or annealed and DFT relaxed. The learned potential PET-MAD searched the bonds, and r²SCAN+rVV10 repeated a few. The other methods are single points at its structures. A molecule H–Y splits across a bond M–X, to give M–Y and X–H. It reacts, with no second one to help it, and energies have no zero-point term. A top is a path's highest saddle, and its barrier counts from the lowest minimum found before it, inside the film. A lowest value is among the few bonds that DFT repeated, and a typical one is a mean over about three near the potential's median. Energies over the free gas include the strain of making room in a cell of fixed volume, which a surface would spare, and which can outweigh the bonds' own energies in a dense film or for a large molecule. At a metal, Y usually ends among several cations, of which M is only one and needn't be the nearest, so a film's different bonds can give much the same products. In a silicate X may have no second Si, so that the reaction there cuts no bridge between two Si. These reactions missed our thin check against measurements: the lowest energies of reaction were about 1.1 eV (530%) too low, the measured ones lay between our lowest and typical ones, and one of three orders was wrong. In small molecules all four functionals put such tops about 0.2 eV (15%) under CCSD(T)'s, so their agreement doesn't bound the error. A typical value is also unsure by about 0.2 eV (11 to 27%), from the choice of bonds. In films with a metal, a harder search moved values by up to 0.4 eV (about half their size), and a large molecule's typical ones by far more."], "members": [{"member": "Si–CH₃", "r²SCAN+rVV10": 1.42, "r²SCAN": 1.6, "rev-vdW-DF2": 1.43, "PBE0-D3(BJ)": 1.5}, {"member": "Si–O", "note": "The path's stretches weren't all joined by saddles' own descents, so it may have a further hump.", "r²SCAN+rVV10": 0.85, "r²SCAN": 1.05, "rev-vdW-DF2": 0.85, "PBE0-D3(BJ)": 0.85}], "agreement": {"margin": 0.1, "all methods": {"on_each_member's_sign": {"agree": 2, "disagree": 0}, "on_each_pair's_order": {"agree": 1, "disagree": 0}}, "r²SCAN against r²SCAN+rVV10": {"on_each_member's_sign": {"agree": 2, "disagree": 0}, "on_each_pair's_order": {"agree": 1, "disagree": 0}, "mean_difference": 0.19, "mean_absolute_difference_as_percent_of_the_mean_size": 16.7, "mean_absolute_difference_in_changes_between_members_as_percent_of_their_mean_size": 3.5}, "rev-vdW-DF2 against r²SCAN+rVV10": {"on_each_member's_sign": {"agree": 2, "disagree": 0}, "on_each_pair's_order": {"agree": 1, "disagree": 0}, "mean_difference": 0.005, "mean_absolute_difference_as_percent_of_the_mean_size": 0.4, "mean_absolute_difference_in_changes_between_members_as_percent_of_their_mean_size": 1.8}, "PBE0-D3(BJ) against r²SCAN+rVV10": {"on_each_member's_sign": {"agree": 2, "disagree": 0}, "on_each_pair's_order": {"agree": 1, "disagree": 0}, "mean_difference": 0.04, "mean_absolute_difference_as_percent_of_the_mean_size": 3.5, "mean_absolute_difference_in_changes_between_members_as_percent_of_their_mean_size": 14.0}}}, {"quantity": "the barrier at the bond with the lowest top, in eV", "methods_and_checks": ["Plane-wave PAW DFT in VASP 6.6.1, at Γ, in periodic amorphous cells with no surface, which a learned potential quenched or annealed and DFT relaxed. The learned potential PET-MAD searched the bonds, and r²SCAN+rVV10 repeated a few. The other methods are single points at its structures. A molecule H–Y splits across a bond M–X, to give M–Y and X–H. It reacts, with no second one to help it, and energies have no zero-point term. A top is a path's highest saddle, and its barrier counts from the lowest minimum found before it, inside the film. A lowest value is among the few bonds that DFT repeated, and a typical one is a mean over about three near the potential's median. Energies over the free gas include the strain of making room in a cell of fixed volume, which a surface would spare, and which can outweigh the bonds' own energies in a dense film or for a large molecule. At a metal, Y usually ends among several cations, of which M is only one and needn't be the nearest, so a film's different bonds can give much the same products. In a silicate X may have no second Si, so that the reaction there cuts no bridge between two Si. These reactions missed our thin check against measurements: the lowest energies of reaction were about 1.1 eV (530%) too low, the measured ones lay between our lowest and typical ones, and one of three orders was wrong. In small molecules all four functionals put such tops about 0.2 eV (15%) under CCSD(T)'s, so their agreement doesn't bound the error. A typical value is also unsure by about 0.2 eV (11 to 27%), from the choice of bonds. In films with a metal, a harder search moved values by up to 0.4 eV (about half their size), and a large molecule's typical ones by far more."], "members": [{"member": "Si–CH₃", "r²SCAN+rVV10": 1.84, "r²SCAN": 1.85, "rev-vdW-DF2": 1.86, "PBE0-D3(BJ)": 1.93}, {"member": "Si–O", "note": "The path's stretches weren't all joined by saddles' own descents, so it may have a further hump.", "r²SCAN+rVV10": 1.27, "r²SCAN": 1.31, "rev-vdW-DF2": 1.25, "PBE0-D3(BJ)": 1.27}], "agreement": {"margin": 0.1, "all methods": {"on_each_member's_sign": {"agree": 2, "disagree": 0}, "on_each_pair's_order": {"agree": 1, "disagree": 0}}, "r²SCAN against r²SCAN+rVV10": {"on_each_member's_sign": {"agree": 2, "disagree": 0}, "on_each_pair's_order": {"agree": 1, "disagree": 0}, "mean_difference": 0.025, "mean_absolute_difference_as_percent_of_the_mean_size": 1.6, "mean_absolute_difference_in_changes_between_members_as_percent_of_their_mean_size": 5.3}, "rev-vdW-DF2 against r²SCAN+rVV10": {"on_each_member's_sign": {"agree": 2, "disagree": 0}, "on_each_pair's_order": {"agree": 1, "disagree": 0}, "mean_difference": 0.0, "mean_absolute_difference_as_percent_of_the_mean_size": 1.3, "mean_absolute_difference_in_changes_between_members_as_percent_of_their_mean_size": 7.0}, "PBE0-D3(BJ) against r²SCAN+rVV10": {"on_each_member's_sign": {"agree": 2, "disagree": 0}, "on_each_pair's_order": {"agree": 1, "disagree": 0}, "mean_difference": 0.045, "mean_absolute_difference_as_percent_of_the_mean_size": 2.9, "mean_absolute_difference_in_changes_between_members_as_percent_of_their_mean_size": 15.8}}}, {"quantity": "the lowest energy of reaction, in eV", "methods_and_checks": ["Plane-wave PAW DFT in VASP 6.6.1, at Γ, in periodic amorphous cells with no surface, which a learned potential quenched or annealed and DFT relaxed. The learned potential PET-MAD searched the bonds, and r²SCAN+rVV10 repeated a few. The other methods are single points at its structures. A molecule H–Y splits across a bond M–X, to give M–Y and X–H. It reacts, with no second one to help it, and energies have no zero-point term. A top is a path's highest saddle, and its barrier counts from the lowest minimum found before it, inside the film. A lowest value is among the few bonds that DFT repeated, and a typical one is a mean over about three near the potential's median. Energies over the free gas include the strain of making room in a cell of fixed volume, which a surface would spare, and which can outweigh the bonds' own energies in a dense film or for a large molecule. At a metal, Y usually ends among several cations, of which M is only one and needn't be the nearest, so a film's different bonds can give much the same products. In a silicate X may have no second Si, so that the reaction there cuts no bridge between two Si. These reactions missed our thin check against measurements: the lowest energies of reaction were about 1.1 eV (530%) too low, the measured ones lay between our lowest and typical ones, and one of three orders was wrong. In small molecules all four functionals put such tops about 0.2 eV (15%) under CCSD(T)'s, so their agreement doesn't bound the error. A typical value is also unsure by about 0.2 eV (11 to 27%), from the choice of bonds. In films with a metal, a harder search moved values by up to 0.4 eV (about half their size), and a large molecule's typical ones by far more."], "members": [{"member": "Si–CH₃", "r²SCAN+rVV10": -1.11, "r²SCAN": -1.12, "rev-vdW-DF2": -1.03, "PBE0-D3(BJ)": -1.05}, {"member": "Si–O", "r²SCAN+rVV10": -0.22, "r²SCAN": -0.07, "rev-vdW-DF2": -0.23, "PBE0-D3(BJ)": -0.25}], "agreement": {"margin": 0.1, "all methods": {"on_each_member's_sign": {"agree": 1, "disagree": 0, "too_close_to_tell": 1}, "on_each_pair's_order": {"agree": 1, "disagree": 0}}, "r²SCAN against r²SCAN+rVV10": {"on_each_member's_sign": {"agree": 1, "disagree": 0, "too_close_to_tell": 1}, "on_each_pair's_order": {"agree": 1, "disagree": 0}, "mean_difference": 0.07, "mean_absolute_difference_as_percent_of_the_mean_size": 12.0, "mean_absolute_difference_in_changes_between_members_as_percent_of_their_mean_size": 18.0}, "rev-vdW-DF2 against r²SCAN+rVV10": {"on_each_member's_sign": {"agree": 2, "disagree": 0}, "on_each_pair's_order": {"agree": 1, "disagree": 0}, "mean_difference": 0.035, "mean_absolute_difference_as_percent_of_the_mean_size": 6.8, "mean_absolute_difference_in_changes_between_members_as_percent_of_their_mean_size": 10.1}, "PBE0-D3(BJ) against r²SCAN+rVV10": {"on_each_member's_sign": {"agree": 2, "disagree": 0}, "on_each_pair's_order": {"agree": 1, "disagree": 0}, "mean_difference": 0.015, "mean_absolute_difference_as_percent_of_the_mean_size": 6.8, "mean_absolute_difference_in_changes_between_members_as_percent_of_their_mean_size": 10.1}}}, {"quantity": "a typical top over the free gas, in eV", "methods_and_checks": ["Plane-wave PAW DFT in VASP 6.6.1, at Γ, in periodic amorphous cells with no surface, which a learned potential quenched or annealed and DFT relaxed. The learned potential PET-MAD searched the bonds, and r²SCAN+rVV10 repeated a few. The other methods are single points at its structures. A molecule H–Y splits across a bond M–X, to give M–Y and X–H. It reacts, with no second one to help it, and energies have no zero-point term. A top is a path's highest saddle, and its barrier counts from the lowest minimum found before it, inside the film. A lowest value is among the few bonds that DFT repeated, and a typical one is a mean over about three near the potential's median. Energies over the free gas include the strain of making room in a cell of fixed volume, which a surface would spare, and which can outweigh the bonds' own energies in a dense film or for a large molecule. At a metal, Y usually ends among several cations, of which M is only one and needn't be the nearest, so a film's different bonds can give much the same products. In a silicate X may have no second Si, so that the reaction there cuts no bridge between two Si. These reactions missed our thin check against measurements: the lowest energies of reaction were about 1.1 eV (530%) too low, the measured ones lay between our lowest and typical ones, and one of three orders was wrong. In small molecules all four functionals put such tops about 0.2 eV (15%) under CCSD(T)'s, so their agreement doesn't bound the error. A typical value is also unsure by about 0.2 eV (11 to 27%), from the choice of bonds. In films with a metal, a harder search moved values by up to 0.4 eV (about half their size), and a large molecule's typical ones by far more."], "members": [{"member": "Si–CH₃", "note": "It's over 3 bonds.", "r²SCAN+rVV10": 1.64, "r²SCAN": 1.83, "rev-vdW-DF2": 1.65, "PBE0-D3(BJ)": 1.73}, {"member": "Si–O", "note": "It's over 3 bonds.", "r²SCAN+rVV10": 1.2, "r²SCAN": 1.4, "rev-vdW-DF2": 1.16, "PBE0-D3(BJ)": 1.24}], "agreement": {"margin": 0.1, "all methods": {"on_each_member's_sign": {"agree": 2, "disagree": 0}, "on_each_pair's_order": {"agree": 1, "disagree": 0}}, "r²SCAN against r²SCAN+rVV10": {"on_each_member's_sign": {"agree": 2, "disagree": 0}, "on_each_pair's_order": {"agree": 1, "disagree": 0}, "mean_difference": 0.195, "mean_absolute_difference_as_percent_of_the_mean_size": 13.7, "mean_absolute_difference_in_changes_between_members_as_percent_of_their_mean_size": 2.3}, "rev-vdW-DF2 against r²SCAN+rVV10": {"on_each_member's_sign": {"agree": 2, "disagree": 0}, "on_each_pair's_order": {"agree": 1, "disagree": 0}, "mean_difference": -0.015, "mean_absolute_difference_as_percent_of_the_mean_size": 1.8, "mean_absolute_difference_in_changes_between_members_as_percent_of_their_mean_size": 11.4}, "PBE0-D3(BJ) against r²SCAN+rVV10": {"on_each_member's_sign": {"agree": 2, "disagree": 0}, "on_each_pair's_order": {"agree": 1, "disagree": 0}, "mean_difference": 0.065, "mean_absolute_difference_as_percent_of_the_mean_size": 4.6, "mean_absolute_difference_in_changes_between_members_as_percent_of_their_mean_size": 11.4}}}, {"quantity": "a typical barrier, in eV", "methods_and_checks": ["Plane-wave PAW DFT in VASP 6.6.1, at Γ, in periodic amorphous cells with no surface, which a learned potential quenched or annealed and DFT relaxed. The learned potential PET-MAD searched the bonds, and r²SCAN+rVV10 repeated a few. The other methods are single points at its structures. A molecule H–Y splits across a bond M–X, to give M–Y and X–H. It reacts, with no second one to help it, and energies have no zero-point term. A top is a path's highest saddle, and its barrier counts from the lowest minimum found before it, inside the film. A lowest value is among the few bonds that DFT repeated, and a typical one is a mean over about three near the potential's median. Energies over the free gas include the strain of making room in a cell of fixed volume, which a surface would spare, and which can outweigh the bonds' own energies in a dense film or for a large molecule. At a metal, Y usually ends among several cations, of which M is only one and needn't be the nearest, so a film's different bonds can give much the same products. In a silicate X may have no second Si, so that the reaction there cuts no bridge between two Si. These reactions missed our thin check against measurements: the lowest energies of reaction were about 1.1 eV (530%) too low, the measured ones lay between our lowest and typical ones, and one of three orders was wrong. In small molecules all four functionals put such tops about 0.2 eV (15%) under CCSD(T)'s, so their agreement doesn't bound the error. A typical value is also unsure by about 0.2 eV (11 to 27%), from the choice of bonds. In films with a metal, a harder search moved values by up to 0.4 eV (about half their size), and a large molecule's typical ones by far more."], "members": [{"member": "Si–CH₃", "note": "It's over 3 bonds.", "r²SCAN+rVV10": 2.01, "r²SCAN": 2.03, "rev-vdW-DF2": 2.0, "PBE0-D3(BJ)": 2.09}, {"member": "Si–O", "note": "It's over 3 bonds.", "r²SCAN+rVV10": 1.61, "r²SCAN": 1.65, "rev-vdW-DF2": 1.56, "PBE0-D3(BJ)": 1.65}], "agreement": {"margin": 0.1, "all methods": {"on_each_member's_sign": {"agree": 2, "disagree": 0}, "on_each_pair's_order": {"agree": 1, "disagree": 0}}, "r²SCAN against r²SCAN+rVV10": {"on_each_member's_sign": {"agree": 2, "disagree": 0}, "on_each_pair's_order": {"agree": 1, "disagree": 0}, "mean_difference": 0.03, "mean_absolute_difference_as_percent_of_the_mean_size": 1.7, "mean_absolute_difference_in_changes_between_members_as_percent_of_their_mean_size": 5.0}, "rev-vdW-DF2 against r²SCAN+rVV10": {"on_each_member's_sign": {"agree": 2, "disagree": 0}, "on_each_pair's_order": {"agree": 1, "disagree": 0}, "mean_difference": -0.03, "mean_absolute_difference_as_percent_of_the_mean_size": 1.7, "mean_absolute_difference_in_changes_between_members_as_percent_of_their_mean_size": 10.0}, "PBE0-D3(BJ) against r²SCAN+rVV10": {"on_each_member's_sign": {"agree": 2, "disagree": 0}, "on_each_pair's_order": {"agree": 1, "disagree": 0}, "mean_difference": 0.06, "mean_absolute_difference_as_percent_of_the_mean_size": 3.3, "mean_absolute_difference_in_changes_between_members_as_percent_of_their_mean_size": 10.0}}}, {"quantity": "a typical energy of reaction, in eV", "methods_and_checks": ["Plane-wave PAW DFT in VASP 6.6.1, at Γ, in periodic amorphous cells with no surface, which a learned potential quenched or annealed and DFT relaxed. The learned potential PET-MAD searched the bonds, and r²SCAN+rVV10 repeated a few. The other methods are single points at its structures. A molecule H–Y splits across a bond M–X, to give M–Y and X–H. It reacts, with no second one to help it, and energies have no zero-point term. A top is a path's highest saddle, and its barrier counts from the lowest minimum found before it, inside the film. A lowest value is among the few bonds that DFT repeated, and a typical one is a mean over about three near the potential's median. Energies over the free gas include the strain of making room in a cell of fixed volume, which a surface would spare, and which can outweigh the bonds' own energies in a dense film or for a large molecule. At a metal, Y usually ends among several cations, of which M is only one and needn't be the nearest, so a film's different bonds can give much the same products. In a silicate X may have no second Si, so that the reaction there cuts no bridge between two Si. These reactions missed our thin check against measurements: the lowest energies of reaction were about 1.1 eV (530%) too low, the measured ones lay between our lowest and typical ones, and one of three orders was wrong. In small molecules all four functionals put such tops about 0.2 eV (15%) under CCSD(T)'s, so their agreement doesn't bound the error. A typical value is also unsure by about 0.2 eV (11 to 27%), from the choice of bonds. In films with a metal, a harder search moved values by up to 0.4 eV (about half their size), and a large molecule's typical ones by far more."], "members": [{"member": "Si–CH₃", "note": "It's over 3 bonds.", "r²SCAN+rVV10": -1.02, "r²SCAN": -1.03, "rev-vdW-DF2": -0.94, "PBE0-D3(BJ)": -0.97}, {"member": "Si–O", "note": "It's over 3 bonds.", "r²SCAN+rVV10": 0.42, "r²SCAN": 0.65, "rev-vdW-DF2": 0.47, "PBE0-D3(BJ)": 0.45}], "agreement": {"margin": 0.1, "all methods": {"on_each_member's_sign": {"agree": 2, "disagree": 0}, "on_each_pair's_order": {"agree": 1, "disagree": 0}}, "r²SCAN against r²SCAN+rVV10": {"on_each_member's_sign": {"agree": 2, "disagree": 0}, "on_each_pair's_order": {"agree": 1, "disagree": 0}, "mean_difference": 0.11, "mean_absolute_difference_as_percent_of_the_mean_size": 16.7, "mean_absolute_difference_in_changes_between_members_as_percent_of_their_mean_size": 16.7}, "rev-vdW-DF2 against r²SCAN+rVV10": {"on_each_member's_sign": {"agree": 2, "disagree": 0}, "on_each_pair's_order": {"agree": 1, "disagree": 0}, "mean_difference": 0.065, "mean_absolute_difference_as_percent_of_the_mean_size": 9.0, "mean_absolute_difference_in_changes_between_members_as_percent_of_their_mean_size": 2.1}, "PBE0-D3(BJ) against r²SCAN+rVV10": {"on_each_member's_sign": {"agree": 2, "disagree": 0}, "on_each_pair's_order": {"agree": 1, "disagree": 0}, "mean_difference": 0.04, "mean_absolute_difference_as_percent_of_the_mean_size": 5.6, "mean_absolute_difference_in_changes_between_members_as_percent_of_their_mean_size": 1.4}}}]}